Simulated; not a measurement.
{"formula": "Cs2Hg3I8", "space_group": "Cm", "property": "an insulator's quasiparticle gap, with spin–orbit coupling", "method": {"name": "G₀W₀ with spin–orbit coupling, starting from the crystal as relaxed in r²SCAN+rVV10", "program": "dft", "run_in": "G₀W₀ with spin–orbit coupling", "as_run": ["G₀W₀ from r²SCAN, by the DFT code, on the structure that r²SCAN+rVV10 relaxed in the DFT code, with the screening's full dependence on frequency and without phonons. Each band edge is then moved as spin–orbit coupling moves it in r²SCAN."], "by_quantity": ["band gap, least direct gap: G₀W₀ from r²SCAN, plus r²SCAN's shift by spin–orbit coupling"], "in_general": "One step of many-body perturbation theory corrects the band edges, usually r²SCAN's. With elements beyond Ni, each then moves as spin–orbit coupling moves it in r²SCAN. Excitons and phonons are left out. On 23 heavy-atom crystals it missed measured gaps by 0.2 eV on average and 0.9 at worst, mostly too wide. Beyond those, CsF's was 0.8 too narrow. Copper's filled d levels make gaps about 1 eV too narrow, probably partly because our basis is incomplete. The DFT code calculates the quasiparticle levels, and r²SCAN's with and without the coupling. Our own scripts extrapolate the first in plane waves and k-points, interpolate them onto the crystal's denser bands, and add the coupling's effect.", "caveats": ["No parameter was fitted to measurement, but r²SCAN is G₀W₀'s usual start here because it came nearest to measured gaps in tests, which may have included this crystal."]}, "notes": ["G₀W₀ from r²SCAN, by the DFT code, on the structure that r²SCAN+rVV10 relaxed in the DFT code, with the screening's full dependence on frequency and without phonons. Each band edge is then moved as spin–orbit coupling moves it in r²SCAN."], "values": {"band_gap_by_G₀W₀_plus_r²SCAN's_shift_by_spin–orbit_coupling_in_eV": 3.04, "least_direct_gap_by_G₀W₀_plus_r²SCAN's_shift_by_spin–orbit_coupling_in_eV": 3.04, "excess_of_the_least_direct_gap_over_the_band_gap_by_G₀W₀_plus_r²SCAN's_shift_by_spin–orbit_coupling_in_eV": 0}, "structure": {"cell": {"a": 7.37, "b": 21.858, "c": 7.665, "beta": 110.16}, "sites": [["Cs", "4b", 0, 0.1309, 0], ["Hg", "2a", 0.2257, 0, 0.5516], ["Hg", "4b", 0.3784, 0.1942, 0.6405], ["I", "2a", 0.3204, 0, 0.9272], ["I", "2a", 0.8759, 0, 0.2753], ["I", "4b", 0.0101, 0.3067, 1.0202], ["I", "4b", 0.4606, 0.3086, 0.4961], ["I", "4b", 0.4777, 0.0943, 0.4646]], "relaxed_in": "r²SCAN+rVV10", "starting_structure": "a calculated one from the Materials Project"}, "notes_on_the_results": {"notes": ["Band gap in G₀W₀, with spin–orbit coupling: 3.04 eV, direct, at Γ. Without the coupling the band gap is 3.30 eV. The steps and the error that follow are of that gap.", "In r²SCAN without rVV10, G₀W₀'s two edge states lie 2.06 eV apart. With bare exact exchange in place of r²SCAN's exchange and correlation they would lie 8.1 eV apart, so screening takes back 4.8 eV. The quasiparticles' weights Z are 0.77 at the top and 0.80 at the bottom.", "Convergence: 12 k-points, with the screening and the empty bands cut off at 100 eV, give an unconverged 3.32 eV. Extrapolating the mesh, from 6 and 12 points, changes that by 0.00 eV. Extrapolating the basis, by runs with harder PAW files and cutoffs of up to 260 eV on a coarser mesh, and by a remainder that is fitted to higher cutoffs in small cells, changes it by −0.02 eV. The numerical error is about ±0.05 eV, mostly from the basis."], "on_the_method": {"caveats": ["The numerical error is about ±0.05 eV, mostly from the basis."], "uncertainty_of_the_calculation": {"band gap": "0.05 eV"}}}, "run_times": {"this_calculation": ["G₀W₀@r²SCAN quasiparticle energies with their ground state, 2 runs (13 atoms): 41 s (1 k-point, 2,896 bands, 165 eV screening cutoff) and 50 s (6 k-points, 1,423 bands, 100 eV screening cutoff) on 16 vCPUs (AMD EPYC).", "G₀W₀@r²SCAN quasiparticle energies with their ground state, 2 runs (13 atoms): 88 s (12 k-points, 1,423 bands, 100 eV screening cutoff) and 1.8 min (1 k-point, 5,625 bands, 260 eV screening cutoff) on 60 vCPUs (AMD EPYC).", "G₀W₀@r²SCAN quasiparticle energies with their ground state, 2 runs (13 atoms, 1 k-point): 19 s (1,423 bands, 100 eV screening cutoff) and 68 s (1,523 bands, 105 eV screening cutoff) on 4 vCPUs (AMD EPYC).", "r²SCAN+rVV10 single point with band energies, 2 runs (13 atoms, 20 k-points): 15 s (bands at 1 k-point) and 18 s (bands at 4 k-points) on 4 vCPUs (AMD EPYC).", "r²SCAN single point (13 atoms, 20 k-points): 12 s on 4 vCPUs (AMD EPYC).", "r²SCAN single point (13 atoms, 75 k-points): 31 s on 16 vCPUs (Intel Xeon).", "r²SCAN single point with band energies (13 atoms, 20 k-points, bands at 53 k-points): 18 s on 16 vCPUs (AMD EPYC).", "r²SCAN single point with band energies, 2 runs (13 atoms, 20 k-points): 16 s (bands at 1 k-point) and 22 s (bands at 5 k-points) on 4 vCPUs (AMD EPYC).", "r²SCAN+SOC single point with band energies (13 atoms, 20 k-points, with a search for the band edges over many further k-points): 43 s on 16 vCPUs (AMD EPYC).", "Together these used 4.3 vCPU-hours."]}}